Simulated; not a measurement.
{"material": "amorphous Ca₀.₆Sr₀.₄O₁ on GaN", "family": "amorphous insulators on GaN and silicon carbide", "design": {"channel": "GaN", "host": "Ca", "guest": "Sr", "share": 0.4, "nitrogen": 0}, "what": "one periodic stack of amorphous Ca₀.₆Sr₀.₄O₁ and GaN(0001), with two interfaces", "formula": "Ca33Ga120Sr22H18N120O64", "method": "Quenched from the melt with the learned potential PET-MAD, and partly relaxed in r²SCAN with the channel's inner planes held. The barriers use this stack's line-up, HSE06 edges for the channel, and dielectric-dependent PBE0 edges for the vibrating glass. The channel is two mirrored halves, whose backs are capped with hydrogen and face each other across a gap.", "check_against_measurements": {"summary": "Barriers for holes were compared with 18 photoemission values from three groups, mostly of simple oxides on GaN. A change of insulator within one group's values was 0.63 eV off, against 1.03 eV for predicting no change, but among the metal oxides alone it was hardly better than predicting no change. Barriers for electrons failed the same check (1.6 eV off, no better than no change), and oxynitrides, the interface's own dipole and the other properties are unchecked.", "properties": {"barrier for holes": {"bar": "missed, with an error in a change of 0.63 eV, where 0.5 was allowed and predicting no change gives 1.03", "least_change_taken_as_resolved": "0.65 eV"}}, "failed": {"barrier for electrons": "an error in a change of 1.63 eV, against a bar of 0.50 and 1.60 for predicting no change"}}, "known_limit": "Against 12 measured cases on GaN and SiC, ten of this method's conduction edges were within about 0.8 eV, as often high as low. MgO's was about 3 eV too low, and that of an oxide of Al and Ti 1.5 eV too high. So a change in the barrier for electrons between insulators was no better than predicting none.", "caveats": ["By our own rule, a cell is partly crystallised if its cations' strongest Bragg peak is over half a perfect crystal's. Glassy ones have 0.15 to 0.4 of it, and some lie between.", "The hybrid's gaps of these glasses can miss those of real films by about 2 eV either way. Silica's is 9.9 eV against a measured 8.9 (Afanas'ev and Stesmans, 2000), and MgO's barriers on GaN are 2.3 eV for holes and 0.1 for electrons, against a measured 1.2 and 2.8 (Supardan and colleagues, 2019)."], "caution": "Some of these results are doubtful; see the notes after them.", "quench_ps": 13.8, "partly_crystallised": false, "strongest_bragg_peak_of_the_cations": 0.395, "barriers_ev": {"electrons": 0.604, "holes": 0.788}, "r2scan_gap_at_one_k_point_ev": 1.957, "largest_force_left_ev_angstrom": 0.476, "structure_from_learned_potential": {"lattice_angstrom": [[9.567, 5.524, 0.0], [-9.567, 5.524, 0.0], [0.0, 0.0, 52.755]], "sites_fractional": [["Ga", 0.0073, 0.5024, 0.5349], ["Ga", 0.1679, 0.8536, 0.5274], ["Ga", 0.0196, 0.002, 0.5292], ["Ga", 0.1601, 0.3232, 0.5328], ["Ga", 0.3432, 0.6705, 0.5343], ["Ga", 0.3168, 0.1503, 0.5265], ["Ga", 0.495, 0.4934, 0.5354], ["Ga", 0.6778, 0.8368, 0.5343], ["Ga", 0.494, 0.9979, 0.5313], ["Ga", 0.6693, 0.3314, 0.5321], ["Ga", 0.8438, 0.6686, 0.5343], ["Ga", 0.8345, 0.1683, 0.5332], ["N", 0.173, 0.6783, 0.5225], ["N", 0.3388, 0.0007, 0.5153], ["N", 0.1671, 0.1718, 0.5161], ["N", 0.3306, 0.4973, 0.5217], ["N", 0.5082, 0.8353, 0.5208], ["N", 0.4937, 0.3253, 0.5215], ["N", 0.6677, 0.6614, 0.5225], ["N", 0.8457, 0.0036, 0.5213], ["N", 0.6659, 0.1633, 0.52], ["N", 0.8381, 0.4992, 0.5209], ["N", 0.9933, 0.8281, 0.517], ["N", 0.0005, 0.3355, 0.5203], ["Ga", 0.1676, 0.6669, 0.4837], ["Ga", 0.3349, 1.0, 0.4798], ["Ga", 0.166, 0.168, 0.4804], ["Ga", 0.3332, 0.4993, 0.4839], ["Ga", 0.5012, 0.8332, 0.4834], ["Ga", 0.5003, 0.3338, 0.4832], ["Ga", 0.667, 0.666, 0.4843], ["Ga", 0.8343, 0.0005, 0.4834], ["Ga", 0.6668, 0.1663, 0.483], ["Ga", 0.8349, 0.5006, 0.4836], ["Ga", 0.9976, 0.8318, 0.4809], ["Ga", 0.9998, 0.3337, 0.4833], ["N", 0.0, 0.5, 0.4705], ["N", 0.1667, 0.8333, 0.4705], ["N", 0.0, 0.0, 0.4705], ["N", 0.1667, 0.3333, 0.4705], ["N", 0.3333, 0.6667, 0.4705], ["N", 0.3333, 0.1667, 0.4705], ["N", 0.5, 0.5, 0.4705], ["N", 0.6667, 0.8333, 0.4705], ["N", 0.5, 0.0, 0.4705], ["N", 0.6667, 0.3333, 0.4705], ["N", 0.8333, 0.6667, 0.4705], ["N", 0.8333, 0.1667, 0.4705], ["Ga", 0.0, 0.5, 0.4334], ["Ga", 0.1667, 0.8333, 0.4334], ["Ga", 0.0, 0.0, 0.4334], ["Ga", 0.1667, 0.3333, 0.4334], ["Ga", 0.3333, 0.6667, 0.4334], ["Ga", 0.3333, 0.1667, 0.4334], ["Ga", 0.5, 0.5, 0.4334], ["Ga", 0.6667, 0.8333, 0.4334], ["Ga", 0.5, 0.0, 0.4334], ["Ga", 0.6667, 0.3333, 0.4334], ["Ga", 0.8333, 0.6667, 0.4334], ["Ga", 0.8333, 0.1667, 0.4334], ["N", 0.1667, 0.6667, 0.4212], ["N", 0.3333, 1.0, 0.4212], ["N", 0.1667, 0.1667, 0.4212], ["N", 0.3333, 0.5, 0.4212], ["N", 0.5, 0.8333, 0.4212], ["N", 0.5, 0.3333, 0.4212], ["N", 0.6667, 0.6667, 0.4212], ["N", 0.8333, 1.0, 0.4212], ["N", 0.6667, 0.1667, 0.4212], ["N", 0.8333, 0.5, 0.4212], ["N", 0.0, 0.8333, 0.4212], ["N", 1.0, 0.3333, 0.4212], ["Ga", 0.1667, 0.6667, 0.3842], ["Ga", 0.3333, 1.0, 0.3842], ["Ga", 0.1667, 0.1667, 0.3842], ["Ga", 0.3333, 0.5, 0.3842], ["Ga", 0.5, 0.8333, 0.3842], ["Ga", 0.5, 0.3333, 0.3842], ["Ga", 0.6667, 0.6667, 0.3842], ["Ga", 0.8333, 1.0, 0.3842], ["Ga", 0.6667, 0.1667, 0.3842], ["Ga", 0.8333, 0.5, 0.3842], ["Ga", 0.0, 0.8333, 0.3842], ["Ga", 1.0, 0.3333, 0.3842], ["N", 0.0, 0.5, 0.372], ["N", 0.1667, 0.8333, 0.372], ["N", 0.0, 0.0, 0.372], ["N", 0.1667, 0.3333, 0.372], ["N", 0.3333, 0.6667, 0.372], ["N", 0.3333, 0.1667, 0.372], ["N", 0.5, 0.5, 0.372], ["N", 0.6667, 0.8333, 0.372], ["N", 0.5, 0.0, 0.372], ["N", 0.6667, 0.3333, 0.372], ["N", 0.8333, 0.6667, 0.372], ["N", 0.8333, 0.1667, 0.372], ["Ga", 0.0, 0.5, 0.3349], ["Ga", 0.1667, 0.8333, 0.3349], ["Ga", 0.0, 0.0, 0.3349], ["Ga", 0.1667, 0.3333, 0.3349], ["Ga", 0.3333, 0.6667, 0.3349], ["Ga", 0.3333, 0.1667, 0.3349], ["Ga", 0.5, 0.5, 0.3349], ["Ga", 0.6667, 0.8333, 0.3349], ["Ga", 0.5, 0.0, 0.3349], ["Ga", 0.6667, 0.3333, 0.3349], ["Ga", 0.8333, 0.6667, 0.3349], ["Ga", 0.8333, 0.1667, 0.3349], ["N", 0.1667, 0.6667, 0.3228], ["N", 0.3333, 1.0, 0.3228], ["N", 0.1667, 0.1667, 0.3228], ["N", 0.3333, 0.5, 0.3228], ["N", 0.5, 0.8333, 0.3228], ["N", 0.5, 0.3333, 0.3228], ["N", 0.6667, 0.6667, 0.3228], ["N", 0.8333, 1.0, 0.3228], ["N", 0.6667, 0.1667, 0.3228], ["N", 0.8333, 0.5, 0.3228], ["N", 0.0, 0.8333, 0.3228], ["N", 1.0, 0.3333, 0.3228], ["H", 0.3333, 1.0, 0.3035], ["H", 0.1667, 0.1667, 0.3035], ["H", 0.3333, 0.5, 0.3035], ["H", 0.5, 0.8333, 0.3035], ["H", 0.6667, 0.6667, 0.3035], ["H", 0.6667, 0.1667, 0.3035], ["H", 0.8333, 0.5, 0.3035], ["H", 0.0, 0.8333, 0.3035], ["H", 1.0, 0.3333, 0.3035], ["Ga", 0.0082, 0.5218, 0.0022], ["Ga", 0.1508, 0.8116, 0.0028], ["Ga", 0.999, 0.9965, 0.997], ["Ga", 0.1638, 0.3473, 0.9979], ["Ga", 0.3407, 0.6673, 0.0087], ["Ga", 0.3253, 0.1657, 0.9969], ["Ga", 0.51, 0.5004, 0.999], ["Ga", 0.667, 0.8384, 0.9978], ["Ga", 0.4853, 0.9938, 0.9971], ["Ga", 0.6676, 0.3303, 0.9957], ["Ga", 0.8336, 0.6657, 0.0086], ["Ga", 0.837, 0.17, 0.9975], ["N", 0.177, 0.6668, 0.0165], ["N", 0.3183, 0.9927, 0.0107], ["N", 0.161, 0.1729, 0.0098], ["N", 0.3414, 0.4997, 0.0123], ["N", 0.5035, 0.8384, 0.0125], ["N", 0.4996, 0.328, 0.0106], ["N", 0.6684, 0.6723, 0.0126], ["N", 0.8353, 0.0015, 0.0108], ["N", 0.6609, 0.1607, 0.0096], ["N", 0.8296, 0.4963, 0.013], ["N", 0.9987, 0.8342, 0.0142], ["N", 0.9964, 0.3436, 0.0117], ["Ga", 0.1666, 0.6665, 0.0523], ["Ga", 0.3326, 0.0005, 0.0482], ["Ga", 0.166, 0.1673, 0.0476], ["Ga", 0.3337, 0.4965, 0.0499], ["Ga", 0.5036, 0.8375, 0.0498], ["Ga", 0.5002, 0.3315, 0.0479], ["Ga", 0.6643, 0.6677, 0.0499], ["Ga", 0.8344, 0.0008, 0.048], ["Ga", 0.6664, 0.1661, 0.0474], ["Ga", 0.8316, 0.4961, 0.0502], ["Ga", 0.0016, 0.8365, 0.0508], ["Ga", 0.9992, 0.3333, 0.0487], ["N", 0.0, 0.5, 0.0614], ["N", 0.1667, 0.8333, 0.0614], ["N", 0.0, 0.0, 0.0614], ["N", 0.1667, 0.3333, 0.0614], ["N", 0.3333, 0.6667, 0.0614], ["N", 0.3333, 0.1667, 0.0614], ["N", 0.5, 0.5, 0.0614], ["N", 0.6667, 0.8333, 0.0614], ["N", 0.5, 0.0, 0.0614], ["N", 0.6667, 0.3333, 0.0614], ["N", 0.8333, 0.6667, 0.0614], ["N", 0.8333, 0.1667, 0.0614], ["Ga", 0.0, 0.5, 0.0985], ["Ga", 0.1667, 0.8333, 0.0985], ["Ga", 0.0, 0.0, 0.0985], ["Ga", 0.1667, 0.3333, 0.0985], ["Ga", 0.3333, 0.6667, 0.0985], ["Ga", 0.3333, 0.1667, 0.0985], ["Ga", 0.5, 0.5, 0.0985], ["Ga", 0.6667, 0.8333, 0.0985], ["Ga", 0.5, 0.0, 0.0985], ["Ga", 0.6667, 0.3333, 0.0985], ["Ga", 0.8333, 0.6667, 0.0985], ["Ga", 0.8333, 0.1667, 0.0985], ["N", 0.1667, 0.6667, 0.1106], ["N", 0.3333, 1.0, 0.1106], ["N", 0.1667, 0.1667, 0.1106], ["N", 0.3333, 0.5, 0.1106], ["N", 0.5, 0.8333, 0.1106], ["N", 0.5, 0.3333, 0.1106], ["N", 0.6667, 0.6667, 0.1106], ["N", 0.8333, 1.0, 0.1106], ["N", 0.6667, 0.1667, 0.1106], ["N", 0.8333, 0.5, 0.1106], ["N", 0.0, 0.8333, 0.1106], ["N", 1.0, 0.3333, 0.1106], ["Ga", 0.1667, 0.6667, 0.1477], ["Ga", 0.3333, 1.0, 0.1477], ["Ga", 0.1667, 0.1667, 0.1477], ["Ga", 0.3333, 0.5, 0.1477], ["Ga", 0.5, 0.8333, 0.1477], ["Ga", 0.5, 0.3333, 0.1477], ["Ga", 0.6667, 0.6667, 0.1477], ["Ga", 0.8333, 1.0, 0.1477], ["Ga", 0.6667, 0.1667, 0.1477], ["Ga", 0.8333, 0.5, 0.1477], ["Ga", 0.0, 0.8333, 0.1477], ["Ga", 1.0, 0.3333, 0.1477], ["N", 0.0, 0.5, 0.1598], ["N", 0.1667, 0.8333, 0.1598], ["N", 0.0, 0.0, 0.1598], ["N", 0.1667, 0.3333, 0.1598], ["N", 0.3333, 0.6667, 0.1598], ["N", 0.3333, 0.1667, 0.1598], ["N", 0.5, 0.5, 0.1598], ["N", 0.6667, 0.8333, 0.1598], ["N", 0.5, 0.0, 0.1598], ["N", 0.6667, 0.3333, 0.1598], ["N", 0.8333, 0.6667, 0.1598], ["N", 0.8333, 0.1667, 0.1598], ["Ga", 0.0, 0.5, 0.1969], ["Ga", 0.1667, 0.8333, 0.1969], ["Ga", 0.0, 0.0, 0.1969], ["Ga", 0.1667, 0.3333, 0.1969], ["Ga", 0.3333, 0.6667, 0.1969], ["Ga", 0.3333, 0.1667, 0.1969], ["Ga", 0.5, 0.5, 0.1969], ["Ga", 0.6667, 0.8333, 0.1969], ["Ga", 0.5, 0.0, 0.1969], ["Ga", 0.6667, 0.3333, 0.1969], ["Ga", 0.8333, 0.6667, 0.1969], ["Ga", 0.8333, 0.1667, 0.1969], ["N", 0.1667, 0.6667, 0.2091], ["N", 0.3333, 1.0, 0.2091], ["N", 0.1667, 0.1667, 0.2091], ["N", 0.3333, 0.5, 0.2091], ["N", 0.5, 0.8333, 0.2091], ["N", 0.5, 0.3333, 0.2091], ["N", 0.6667, 0.6667, 0.2091], ["N", 0.8333, 1.0, 0.2091], ["N", 0.6667, 0.1667, 0.2091], ["N", 0.8333, 0.5, 0.2091], ["N", 0.0, 0.8333, 0.2091], ["N", 1.0, 0.3333, 0.2091], ["H", 0.3333, 1.0, 0.2284], ["H", 0.1667, 0.1667, 0.2284], ["H", 0.3333, 0.5, 0.2284], ["H", 0.5, 0.8333, 0.2284], ["H", 0.6667, 0.6667, 0.2284], ["H", 0.6667, 0.1667, 0.2284], ["H", 0.8333, 0.5, 0.2284], ["H", 0.0, 0.8333, 0.2284], ["H", 1.0, 0.3333, 0.2284], ["Ca", 0.5031, 0.8162, 0.7017], ["O", 0.0302, 0.6036, 0.6861], ["Sr", 0.3441, 0.9674, 0.8102], ["Sr", 0.2025, 0.7631, 0.5791], ["Sr", 0.6034, 0.9954, 0.5892], ["O", 0.5386, 0.2957, 0.7225], ["Ca", 0.2113, 0.456, 0.5863], ["Ca", 0.254, 0.4728, 0.8921], ["Ca", 0.6453, 0.0288, 0.6485], ["O", 0.9303, 0.8065, 0.8505], ["O", 0.695, 0.1716, 0.7892], ["O", 0.6605, 0.0269, 0.9043], ["O", 0.6655, 0.3343, 0.5671], ["O", 0.5518, 0.1514, 0.6165], ["Sr", 0.5273, 0.5089, 0.7113], ["O", 0.8636, 0.1788, 0.9632], ["Ca", 0.9315, 0.6547, 0.8214], ["O", 0.0089, 0.9294, 0.7388], ["O", 0.1999, 0.8023, 0.6239], ["O", 0.5492, 0.5283, 0.9655], ["O", 0.3556, 0.6742, 0.5696], ["O", 0.1689, 0.4236, 0.7865], ["Sr", 0.3923, 0.5958, 0.9464], ["O", 0.7005, 0.3545, 0.9618], ["O", 0.0133, 0.098, 0.8991], ["O", 0.2904, 0.3949, 0.7273], ["Sr", 0.9669, 0.3665, 0.6484], ["O", 0.4193, 0.9196, 0.6677], ["Ca", 0.7728, 0.297, 0.8288], ["O", 0.8989, 0.6912, 0.568], ["O", 0.8184, 0.1655, 0.5679], ["Ca", 0.884, 0.1896, 0.8888], ["O", 0.3988, 0.6965, 0.9053], ["Sr", 0.7863, 0.7316, 0.9486], ["O", 0.4879, 0.4761, 0.5707], ["Ca", 0.6562, 0.0232, 0.9461], ["Ca", 0.6251, 0.8124, 0.8943], ["Sr", 0.2489, 0.1507, 0.7312], ["Ca", 0.3405, 0.5504, 0.758], ["Sr", 0.9497, 0.413, 0.9473], ["Ca", 0.7276, 0.6309, 0.8661], ["O", 0.8131, 0.4929, 0.8525], ["O", 0.1037, 0.7996, 0.7945], ["Ca", 0.5473, 0.6893, 0.5922], ["O", 0.4278, 0.9897, 0.564], ["Ca", 0.1573, 0.6285, 0.787], ["O", 0.5378, 0.8215, 0.6252], ["O", 0.214, 0.5473, 0.8536], ["O", 0.8516, 0.9482, 0.792], ["Ca", 0.8507, 0.6334, 0.6718], ["O", 0.8629, 0.1169, 0.6278], ["O", 0.7014, 0.665, 0.6173], ["Ca", 0.4155, 0.7285, 0.8373], ["Ca", 0.5765, 0.2016, 0.7571], ["Ca", 0.8417, 0.3485, 0.5896], ["O", 0.8348, 0.4727, 0.6247], ["Ca", 0.6214, 0.7061, 0.653], ["Sr", 0.3965, 0.9091, 0.8926], ["Ca", 0.6178, 0.3364, 0.6466], ["O", 0.6473, 0.828, 0.9633], ["O", 0.134, 0.2584, 0.5658], ["O", 0.3995, 0.7898, 0.7924], ["O", 0.6209, 0.5112, 0.6695], ["O", 0.0406, 0.5038, 0.5697], ["Ca", 0.7011, 0.532, 0.5863], ["Ca", 0.0407, 0.7377, 0.7269], ["Ca", 0.0923, 0.3798, 0.8269], ["O", 0.2474, 0.9337, 0.7114], ["O", 0.3138, 0.1617, 0.9623], ["Ca", 0.1722, 0.8311, 0.6738], ["O", 0.3938, 0.9061, 0.8492], ["Sr", 0.805, 0.1409, 0.707], ["O", 0.168, 0.4161, 0.9662], ["Sr", 0.4336, 0.1988, 0.5803], ["O", 0.9837, 0.851, 0.6577], ["Ca", 0.4923, 0.3402, 0.9426], ["O", 0.0247, 0.4144, 0.9053], ["O", 0.1715, 0.0014, 0.553], ["O", 0.8963, 0.2056, 0.8453], ["O", 0.442, 0.9534, 0.9636], ["O", 0.572, 0.0209, 0.7296], ["O", 0.8118, 0.6359, 0.7145], ["Sr", 0.119, 0.1966, 0.9397], ["Sr", 0.1229, 0.465, 0.7109], ["Sr", 0.0459, 0.5973, 0.8781], ["O", 0.1531, 0.8341, 0.9057], ["Ca", 0.3554, 0.0214, 0.6362], ["O", 0.41, 0.6202, 0.6769], ["Ca", 0.9252, 0.3129, 0.7746], ["O", 0.3454, 0.3906, 0.9212], ["O", 0.207, 0.467, 0.6289], ["Ca", 0.7955, 0.8214, 0.723], ["Sr", 0.8338, 0.9557, 0.8361], ["O", 0.9534, 0.4652, 0.8065], ["O", 0.7031, 0.8606, 0.5687], ["Sr", 0.9338, 0.0606, 0.5864], ["O", 0.8806, 0.3386, 0.7342], ["Ca", 0.7634, 0.4087, 0.7095], ["Ca", 0.9434, 0.0336, 0.6606], ["Sr", 0.3426, 0.8883, 0.7489], ["Sr", 0.6416, 0.9236, 0.7744], ["O", 0.3751, 0.1919, 0.6608], ["Ca", 0.4686, 0.1097, 0.6946], ["O", 0.1902, 0.6434, 0.744], ["O", 0.73, 0.9139, 0.6831], ["Sr", 0.9489, 0.7277, 0.6168], ["O", 0.7096, 0.2379, 0.676], ["O", 0.051, 0.6685, 0.9756], ["O", 0.6198, 0.7552, 0.8531], ["O", 0.0374, 0.2487, 0.6802], ["O", 0.0041, 0.9455, 0.9641], ["O", 0.3436, 0.0882, 0.7691], ["Ca", 0.327, 0.6995, 0.6429], ["Sr", 0.2954, 0.3703, 0.6624], ["Ca", 0.0004, 0.8976, 0.8902], ["Ca", 0.0436, 0.9521, 0.7793], ["Sr", 0.2062, 0.9089, 0.9484], ["O", 0.775, 0.7331, 0.9046], ["O", 0.5675, 0.7288, 0.7372]]}, "structure_after_r2scan": {"lattice_angstrom": [[9.567, 5.524, 0.0], [-9.567, 5.524, 0.0], [0.0, 0.0, 52.755]], "sites_fractional": [["Ga", 0.0048, 0.5004, 0.5344], ["Ga", 0.1683, 0.8532, 0.5276], ["Ga", 0.019, 0.0007, 0.5292], ["Ga", 0.1589, 0.3225, 0.533], ["Ga", 0.3403, 0.6697, 0.5349], ["Ga", 0.3166, 0.1502, 0.5267], ["Ga", 0.4949, 0.4925, 0.535], ["Ga", 0.6757, 0.8342, 0.5343], ["Ga", 0.4928, 0.9971, 0.5311], ["Ga", 0.6672, 0.3294, 0.5317], ["Ga", 0.8442, 0.6688, 0.5342], ["Ga", 0.8318, 0.1648, 0.5325], ["N", 0.1715, 0.6771, 0.5224], ["N", 0.3376, 0.0005, 0.5151], ["N", 0.1662, 0.1712, 0.5162], ["N", 0.3296, 0.4969, 0.5218], ["N", 0.5063, 0.8337, 0.5209], ["N", 0.4929, 0.3245, 0.5211], ["N", 0.6679, 0.6608, 0.5221], ["N", 0.8443, 0.0007, 0.5211], ["N", 0.6643, 0.1619, 0.5195], ["N", 0.8364, 0.4983, 0.5207], ["N", 0.9939, 0.8278, 0.5169], ["N", 0.9988, 0.3333, 0.5201], ["Ga", 0.1676, 0.6671, 0.4839], ["Ga", 0.3348, 0.0, 0.4798], ["Ga", 0.166, 0.1681, 0.4806], ["Ga", 0.3329, 0.4993, 0.4841], ["Ga", 0.5009, 0.8329, 0.4837], ["Ga", 0.4999, 0.3335, 0.4832], ["Ga", 0.6671, 0.6659, 0.4843], ["Ga", 0.8343, 0.0, 0.4835], ["Ga", 0.6663, 0.166, 0.4828], ["Ga", 0.8347, 0.5006, 0.4836], ["Ga", 0.9977, 0.8317, 0.481], ["Ga", 0.9998, 0.3334, 0.4833], ["N", 0.0, 0.5, 0.4705], ["N", 0.1667, 0.8333, 0.4705], ["N", 0.0, 0.0, 0.4705], ["N", 0.1667, 0.3333, 0.4705], ["N", 0.3333, 0.6667, 0.4705], ["N", 0.3333, 0.1667, 0.4705], ["N", 0.5, 0.5, 0.4705], ["N", 0.6667, 0.8333, 0.4705], ["N", 0.5, 0.0, 0.4705], ["N", 0.6667, 0.3333, 0.4705], ["N", 0.8333, 0.6667, 0.4705], ["N", 0.8333, 0.1667, 0.4705], ["Ga", 0.0, 0.5, 0.4334], ["Ga", 0.1667, 0.8333, 0.4334], ["Ga", 0.0, 0.0, 0.4334], ["Ga", 0.1667, 0.3333, 0.4334], ["Ga", 0.3333, 0.6667, 0.4334], ["Ga", 0.3333, 0.1667, 0.4334], ["Ga", 0.5, 0.5, 0.4334], ["Ga", 0.6667, 0.8333, 0.4334], ["Ga", 0.5, 0.0, 0.4334], ["Ga", 0.6667, 0.3333, 0.4334], ["Ga", 0.8333, 0.6667, 0.4334], ["Ga", 0.8333, 0.1667, 0.4334], ["N", 0.1667, 0.6667, 0.4212], ["N", 0.3333, 1.0, 0.4212], ["N", 0.1667, 0.1667, 0.4212], ["N", 0.3333, 0.5, 0.4212], ["N", 0.5, 0.8333, 0.4212], ["N", 0.5, 0.3333, 0.4212], ["N", 0.6667, 0.6667, 0.4212], ["N", 0.8333, 1.0, 0.4212], ["N", 0.6667, 0.1667, 0.4212], ["N", 0.8333, 0.5, 0.4212], ["N", 0.0, 0.8333, 0.4212], ["N", 1.0, 0.3333, 0.4212], ["Ga", 0.1667, 0.6667, 0.3842], ["Ga", 0.3333, 1.0, 0.3842], ["Ga", 0.1667, 0.1667, 0.3842], ["Ga", 0.3333, 0.5, 0.3842], ["Ga", 0.5, 0.8333, 0.3842], ["Ga", 0.5, 0.3333, 0.3842], ["Ga", 0.6667, 0.6667, 0.3842], ["Ga", 0.8333, 1.0, 0.3842], ["Ga", 0.6667, 0.1667, 0.3842], ["Ga", 0.8333, 0.5, 0.3842], ["Ga", 0.0, 0.8333, 0.3842], ["Ga", 1.0, 0.3333, 0.3842], ["N", 0.0, 0.5, 0.372], ["N", 0.1667, 0.8333, 0.372], ["N", 0.0, 0.0, 0.372], ["N", 0.1667, 0.3333, 0.372], ["N", 0.3333, 0.6667, 0.372], ["N", 0.3333, 0.1667, 0.372], ["N", 0.5, 0.5, 0.372], ["N", 0.6667, 0.8333, 0.372], ["N", 0.5, 0.0, 0.372], ["N", 0.6667, 0.3333, 0.372], ["N", 0.8333, 0.6667, 0.372], ["N", 0.8333, 0.1667, 0.372], ["Ga", 0.0, 0.5, 0.3349], ["Ga", 0.1667, 0.8333, 0.3349], ["Ga", 0.0, 0.0, 0.3349], ["Ga", 0.1667, 0.3333, 0.3349], ["Ga", 0.3333, 0.6667, 0.3349], ["Ga", 0.3333, 0.1667, 0.3349], ["Ga", 0.5, 0.5, 0.3349], ["Ga", 0.6667, 0.8333, 0.3349], ["Ga", 0.5, 0.0, 0.3349], ["Ga", 0.6667, 0.3333, 0.3349], ["Ga", 0.8333, 0.6667, 0.3349], ["Ga", 0.8333, 0.1667, 0.3349], ["N", 0.1667, 0.6667, 0.3228], ["N", 0.3333, 1.0, 0.3228], ["N", 0.1667, 0.1667, 0.3228], ["N", 0.3333, 0.5, 0.3228], ["N", 0.5, 0.8333, 0.3228], ["N", 0.5, 0.3333, 0.3228], ["N", 0.6667, 0.6667, 0.3228], ["N", 0.8333, 1.0, 0.3228], ["N", 0.6667, 0.1667, 0.3228], ["N", 0.8333, 0.5, 0.3228], ["N", 0.0, 0.8333, 0.3228], ["N", 1.0, 0.3333, 0.3228], ["H", 0.3333, 1.0, 0.3035], ["H", 0.1667, 0.1667, 0.3035], ["H", 0.3333, 0.5, 0.3035], ["H", 0.5, 0.8333, 0.3035], ["H", 0.6667, 0.6667, 0.3035], ["H", 0.6667, 0.1667, 0.3035], ["H", 0.8333, 0.5, 0.3035], ["H", 0.0, 0.8333, 0.3035], ["H", 1.0, 0.3333, 0.3035], ["Ga", 0.0075, 0.5211, 0.0018], ["Ga", 0.151, 0.8126, 0.0026], ["Ga", 0.9987, 0.9972, 0.997], ["Ga", 0.1637, 0.3479, 0.9979], ["Ga", 0.3397, 0.6677, 0.0082], ["Ga", 0.3254, 0.1665, 0.9969], ["Ga", 0.5098, 0.5012, 0.9988], ["Ga", 0.6668, 0.8386, 0.9976], ["Ga", 0.485, 0.994, 0.9968], ["Ga", 0.6674, 0.3309, 0.9957], ["Ga", 0.8344, 0.6662, 0.0076], ["Ga", 0.8366, 0.1704, 0.9973], ["N", 0.1758, 0.6668, 0.0162], ["N", 0.3188, 0.9934, 0.0106], ["N", 0.1611, 0.1735, 0.0098], ["N", 0.341, 0.5004, 0.0122], ["N", 0.503, 0.8385, 0.0123], ["N", 0.4997, 0.3291, 0.0106], ["N", 0.6691, 0.6727, 0.0124], ["N", 0.835, 0.002, 0.0108], ["N", 0.6608, 0.1612, 0.0096], ["N", 0.8297, 0.4967, 0.0129], ["N", 0.9989, 0.8348, 0.014], ["N", 0.9964, 0.3436, 0.0116], ["Ga", 0.1665, 0.6666, 0.052], ["Ga", 0.3325, 0.0005, 0.0481], ["Ga", 0.1659, 0.1674, 0.0475], ["Ga", 0.3338, 0.4968, 0.0496], ["Ga", 0.5035, 0.8375, 0.0496], ["Ga", 0.5002, 0.3316, 0.0478], ["Ga", 0.6648, 0.6679, 0.0496], ["Ga", 0.8343, 0.0009, 0.0479], ["Ga", 0.6662, 0.1661, 0.0472], ["Ga", 0.8315, 0.4964, 0.05], ["Ga", 0.0013, 0.8363, 0.0506], ["Ga", 0.999, 0.3334, 0.0485], ["N", 0.0, 0.5, 0.0614], ["N", 0.1667, 0.8333, 0.0614], ["N", 0.0, 0.0, 0.0614], ["N", 0.1667, 0.3333, 0.0614], ["N", 0.3333, 0.6667, 0.0614], ["N", 0.3333, 0.1667, 0.0614], ["N", 0.5, 0.5, 0.0614], ["N", 0.6667, 0.8333, 0.0614], ["N", 0.5, 0.0, 0.0614], ["N", 0.6667, 0.3333, 0.0614], ["N", 0.8333, 0.6667, 0.0614], ["N", 0.8333, 0.1667, 0.0614], ["Ga", 0.0, 0.5, 0.0985], ["Ga", 0.1667, 0.8333, 0.0985], ["Ga", 0.0, 0.0, 0.0985], ["Ga", 0.1667, 0.3333, 0.0985], ["Ga", 0.3333, 0.6667, 0.0985], ["Ga", 0.3333, 0.1667, 0.0985], ["Ga", 0.5, 0.5, 0.0985], ["Ga", 0.6667, 0.8333, 0.0985], ["Ga", 0.5, 0.0, 0.0985], ["Ga", 0.6667, 0.3333, 0.0985], ["Ga", 0.8333, 0.6667, 0.0985], ["Ga", 0.8333, 0.1667, 0.0985], ["N", 0.1667, 0.6667, 0.1106], ["N", 0.3333, 1.0, 0.1106], ["N", 0.1667, 0.1667, 0.1106], ["N", 0.3333, 0.5, 0.1106], ["N", 0.5, 0.8333, 0.1106], ["N", 0.5, 0.3333, 0.1106], ["N", 0.6667, 0.6667, 0.1106], ["N", 0.8333, 1.0, 0.1106], ["N", 0.6667, 0.1667, 0.1106], ["N", 0.8333, 0.5, 0.1106], ["N", 0.0, 0.8333, 0.1106], ["N", 1.0, 0.3333, 0.1106], ["Ga", 0.1667, 0.6667, 0.1477], ["Ga", 0.3333, 1.0, 0.1477], ["Ga", 0.1667, 0.1667, 0.1477], ["Ga", 0.3333, 0.5, 0.1477], ["Ga", 0.5, 0.8333, 0.1477], ["Ga", 0.5, 0.3333, 0.1477], ["Ga", 0.6667, 0.6667, 0.1477], ["Ga", 0.8333, 1.0, 0.1477], ["Ga", 0.6667, 0.1667, 0.1477], ["Ga", 0.8333, 0.5, 0.1477], ["Ga", 0.0, 0.8333, 0.1477], ["Ga", 1.0, 0.3333, 0.1477], ["N", 0.0, 0.5, 0.1598], ["N", 0.1667, 0.8333, 0.1598], ["N", 0.0, 0.0, 0.1598], ["N", 0.1667, 0.3333, 0.1598], ["N", 0.3333, 0.6667, 0.1598], ["N", 0.3333, 0.1667, 0.1598], ["N", 0.5, 0.5, 0.1598], ["N", 0.6667, 0.8333, 0.1598], ["N", 0.5, 0.0, 0.1598], ["N", 0.6667, 0.3333, 0.1598], ["N", 0.8333, 0.6667, 0.1598], ["N", 0.8333, 0.1667, 0.1598], ["Ga", 0.0, 0.5, 0.1969], ["Ga", 0.1667, 0.8333, 0.1969], ["Ga", 0.0, 0.0, 0.1969], ["Ga", 0.1667, 0.3333, 0.1969], ["Ga", 0.3333, 0.6667, 0.1969], ["Ga", 0.3333, 0.1667, 0.1969], ["Ga", 0.5, 0.5, 0.1969], ["Ga", 0.6667, 0.8333, 0.1969], ["Ga", 0.5, 0.0, 0.1969], ["Ga", 0.6667, 0.3333, 0.1969], ["Ga", 0.8333, 0.6667, 0.1969], ["Ga", 0.8333, 0.1667, 0.1969], ["N", 0.1667, 0.6667, 0.2091], ["N", 0.3333, 1.0, 0.2091], ["N", 0.1667, 0.1667, 0.2091], ["N", 0.3333, 0.5, 0.2091], ["N", 0.5, 0.8333, 0.2091], ["N", 0.5, 0.3333, 0.2091], ["N", 0.6667, 0.6667, 0.2091], ["N", 0.8333, 1.0, 0.2091], ["N", 0.6667, 0.1667, 0.2091], ["N", 0.8333, 0.5, 0.2091], ["N", 0.0, 0.8333, 0.2091], ["N", 1.0, 0.3333, 0.2091], ["H", 0.3333, 1.0, 0.2284], ["H", 0.1667, 0.1667, 0.2284], ["H", 0.3333, 0.5, 0.2284], ["H", 0.5, 0.8333, 0.2284], ["H", 0.6667, 0.6667, 0.2284], ["H", 0.6667, 0.1667, 0.2284], ["H", 0.8333, 0.5, 0.2284], ["H", 0.0, 0.8333, 0.2284], ["H", 1.0, 0.3333, 0.2284], ["Ca", 0.4993, 0.814, 0.7016], ["O", 0.9992, 0.6234, 0.6926], ["Sr", 0.3294, 0.9645, 0.8116], ["Sr", 0.1792, 0.7556, 0.5799], ["Sr", 0.5917, 0.9847, 0.5896], ["O", 0.5243, 0.2953, 0.7222], ["Ca", 0.2, 0.454, 0.5872], ["Ca", 0.2479, 0.4698, 0.8919], ["Ca", 0.6245, 0.0239, 0.648], ["O", 0.9216, 0.8171, 0.848], ["O", 0.6883, 0.1803, 0.7895], ["O", 0.6555, 0.0281, 0.9036], ["O", 0.6629, 0.3283, 0.5664], ["O", 0.5302, 0.138, 0.6173], ["Sr", 0.5189, 0.5113, 0.7123], ["O", 0.8611, 0.1799, 0.9631], ["Ca", 0.9248, 0.6598, 0.8201], ["O", 0.0084, 0.9291, 0.741], ["O", 0.185, 0.7953, 0.6249], ["O", 0.5478, 0.5286, 0.9652], ["O", 0.346, 0.6702, 0.5701], ["O", 0.1513, 0.4142, 0.7856], ["Sr", 0.3913, 0.5958, 0.9458], ["O", 0.698, 0.3555, 0.9617], ["O", 0.0118, 0.1031, 0.8991], ["O", 0.2722, 0.3925, 0.7245], ["Sr", 0.9429, 0.3517, 0.6464], ["O", 0.4043, 0.917, 0.6681], ["Ca", 0.7668, 0.3032, 0.8285], ["O", 0.9029, 0.6924, 0.5677], ["O", 0.8065, 0.1503, 0.5667], ["Ca", 0.8796, 0.1886, 0.8875], ["O", 0.3921, 0.6961, 0.9046], ["Sr", 0.7876, 0.7352, 0.9477], ["O", 0.4914, 0.4738, 0.57], ["Ca", 0.6545, 0.0234, 0.9456], ["Ca", 0.6199, 0.8147, 0.8937], ["Sr", 0.2369, 0.15, 0.7302], ["Ca", 0.322, 0.5402, 0.7564], ["Sr", 0.9462, 0.4142, 0.9465], ["Ca", 0.7255, 0.6378, 0.8653], ["O", 0.8126, 0.5018, 0.8525], ["O", 0.0958, 0.798, 0.7927], ["Ca", 0.5395, 0.678, 0.5919], ["O", 0.4245, 0.9884, 0.5634], ["Ca", 0.1564, 0.6292, 0.7883], ["O", 0.5264, 0.8113, 0.6247], ["O", 0.2061, 0.5354, 0.8531], ["O", 0.8225, 0.9115, 0.786], ["Ca", 0.8495, 0.7103, 0.6864], ["O", 0.8476, 0.1165, 0.6257], ["O", 0.679, 0.6395, 0.6181], ["Ca", 0.402, 0.7235, 0.8381], ["Ca", 0.5648, 0.2073, 0.7567], ["Ca", 0.8366, 0.3342, 0.5881], ["O", 0.8187, 0.4521, 0.6213], ["Ca", 0.607, 0.6993, 0.6526], ["Sr", 0.3887, 0.9103, 0.8936], ["Ca", 0.6178, 0.3513, 0.6472], ["O", 0.6468, 0.8292, 0.9632], ["O", 0.1291, 0.2581, 0.566], ["O", 0.39, 0.7961, 0.7951], ["O", 0.6584, 0.5327, 0.6741], ["O", 0.0332, 0.4967, 0.569], ["Ca", 0.7077, 0.528, 0.5861], ["Ca", 0.0244, 0.7284, 0.7331], ["Ca", 0.0797, 0.3731, 0.8259], ["O", 0.2439, 0.9422, 0.7125], ["O", 0.3131, 0.1635, 0.9623], ["Ca", 0.1634, 0.8318, 0.6768], ["O", 0.3535, 0.8828, 0.8509], ["Sr", 0.7901, 0.1382, 0.7066], ["O", 0.1671, 0.4176, 0.9661], ["Sr", 0.4319, 0.1961, 0.5807], ["O", 0.9908, 0.8731, 0.6587], ["Ca", 0.4912, 0.3405, 0.9426], ["O", 0.02, 0.414, 0.9044], ["O", 0.1703, 0.001, 0.5532], ["O", 0.8822, 0.1973, 0.8436], ["O", 0.4407, 0.9533, 0.9633], ["O", 0.5632, 0.0215, 0.7318], ["O", 0.7872, 0.6318, 0.7269], ["Sr", 0.1151, 0.1975, 0.9396], ["Sr", 0.1, 0.4676, 0.7108], ["Sr", 0.05, 0.6027, 0.8771], ["O", 0.1453, 0.8367, 0.9058], ["Ca", 0.3336, 0.0227, 0.6376], ["O", 0.4041, 0.6166, 0.6768], ["Ca", 0.9141, 0.3262, 0.773], ["O", 0.3438, 0.3906, 0.9208], ["O", 0.1896, 0.4638, 0.6299], ["Ca", 0.7759, 0.804, 0.7451], ["Sr", 0.8133, 0.9475, 0.8318], ["O", 0.9476, 0.4704, 0.8069], ["O", 0.6969, 0.8515, 0.5688], ["Sr", 0.926, 0.0519, 0.5858], ["O", 0.8681, 0.342, 0.7326], ["Ca", 0.7552, 0.4237, 0.7073], ["Ca", 0.9258, 0.0368, 0.6596], ["Sr", 0.3289, 0.8904, 0.749], ["Sr", 0.617, 0.9326, 0.7747], ["O", 0.3743, 0.2068, 0.6617], ["Ca", 0.4627, 0.1154, 0.6942], ["O", 0.1783, 0.6389, 0.7457], ["O", 0.7124, 0.9119, 0.6795], ["Sr", 0.9277, 0.7034, 0.6246], ["O", 0.6968, 0.2344, 0.6753], ["O", 0.0471, 0.6689, 0.9752], ["O", 0.6122, 0.758, 0.8525], ["O", 0.0167, 0.2491, 0.68], ["O", 0.0025, 0.9486, 0.964], ["O", 0.3285, 0.089, 0.7705], ["Ca", 0.3171, 0.6994, 0.6427], ["Sr", 0.2674, 0.3635, 0.6652], ["Ca", 0.9991, 0.9057, 0.8885], ["Ca", 0.0564, 0.968, 0.7803], ["Sr", 0.2009, 0.9095, 0.9485], ["O", 0.7742, 0.7406, 0.9035], ["O", 0.541, 0.7232, 0.7395]]}, "definitions": "The barrier for holes is the channel's valence edge less the insulator's, and that for electrons is the insulator's conduction edge less the channel's. By our own rule, the glass's valence edge passes over one filled level for every 20 anions, which in oxides usually puts it 0.2 to 0.7 eV under the highest, and with nitrogen can put it further. Its conduction edge passes over up to as many empty levels that are spread over fewer than ten atoms.", "notes_on_the_results": {"caveats": ["Half or more of this design's stacks partly crystallised, so its mean barriers aren't those of a wholly amorphous insulator."]}, "run_times": ["r²SCAN and HSE06 on the channel's crystal (4 atoms): 11 s on 16 vCPUs (Intel Xeon).", "melt, quench and vibrations of the glass with PET-MAD, 6 runs (110 atoms): 2,472 to 2,746 s each on 4 vCPUs (AMD EPYC).", "r²SCAN relaxation of the glass in the DFT code, 6 runs (110 atoms): 122 to 479 s each on 16 vCPUs (AMD EPYC, Intel Xeon).", "levels of the glass in the DFT code, once with HSE06 and twice with dielectric-dependent PBE0, 6 runs (110 atoms): 373 to 615 s each on 16 vCPUs (AMD EPYC, Intel Xeon).", "melt and quench of the insulator on the channel with PET-MAD, 10 runs (287 atoms): 620 to 2,067 s each on 16 vCPUs (AMD EPYC, Intel Xeon).", "r²SCAN relaxation of the stack in the DFT code, 10 runs (377 atoms): 573 to 1,447 s each on 16 vCPUs (AMD EPYC, Intel Xeon)."]}